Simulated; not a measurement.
{"formula": "Cu2CdO4", "space_group": "I4_1/amd", "property": "orbital make-up of the electronic states", "method": {"name": "r²SCAN, with Löwdin's projections of the states", "program": "our DFT code", "known_error": "In our tests on 61 crystals, our DFT code and VASP agreed within 0.05 eV on a centre and 1 point on a share nine times in ten, but another choice of orbitals often changes a share by 10 to 60% of itself, and typically moves a centre by 0.1 eV, or by 0.3 for an early metal's d and 0.7 for a metal's p."}, "notes": ["Our DFT code projects the states on free atoms' orbitals, made orthogonal by Löwdin's method, and our own script averages over energy, so counts and shares are approximate.", "A shell's centre is the mean energy of the middle 80% of its filled states, over all its element's atoms, and its marks are the means around their 10% and 90% points. Its count includes its share of the bonds, so a formally empty shell has one too.", "What a shell has below the lowest energy that is counted, as in the 2s bands of N, O and F, is left out, so its count can be short.", "In our tests against measurement (in arXiv:1505.05245 and arXiv:2007.11150), r²SCAN put the d states of Zn and Cd 1.6 to 3.2 eV too high.", "Energies are from the valence-band top, and states are counted down to −12 eV, or −17 for Cd 4d. A shell may have gaps between its marks, so its centre is a mean and needn't be a level. Weight in a distant band can pull a mark far out, and the centre too.", "The shares of the highest filled and the lowest empty state are means over any states that are degenerate with them. Those within 0.3 eV can differ, since a flatter band nearby can outweigh that state.", "The rest of the states lies in shells that aren't named, such as most elements' outer s, or in no orbital, as between the atoms. Most metals' empty p shells aren't projected on, so their neighbours' counts and shares take in part of that weight.", "The remaining notes are on the crystal's structure and ground state.", "The gap of an oxide of Zn, Cd, In or tetravalent Sn in r²SCAN is often half the real one."], "values": {"filled_shells": {"Cu 3d": {"electrons_per_atom": 9.0, "centre_eV": -2.87, "lower_mark_eV": -5.3, "upper_mark_eV": -0.9}, "Cd 4d": {"electrons_per_atom": 9.9, "centre_eV": -6.87, "lower_mark_eV": -7.3, "upper_mark_eV": -4.7}, "O 2p": {"electrons_per_atom": 5.0, "centre_eV": -2.99, "lower_mark_eV": -6.0, "upper_mark_eV": -0.6}}, "shares_within_0.3_eV_of_the_valence_band_top_percent": {"O 2p": 60, "Cu 3d": 35, "Cd 4d": 2, "the rest": 3}, "shares_within_0.3_eV_of_the_conduction_band_bottom_percent": {"O 2p": 49, "Cu 3d": 42, "Cd 4d": 1, "the rest": 8}, "shares_of_the_highest_filled_state_percent": {"O 2p": 60, "Cu 3d": 35, "Cd 4d": 2, "the rest": 3}, "shares_of_the_lowest_empty_state_percent": {"O 2p": 47, "Cu 3d": 41, "Cd 4d": 1, "the rest": 11}}, "structure": {"origin_choice": 2, "cell": {"a": 5.452, "c": 11.532}, "sites": [["Cu", "8c", 0, 0, 0], ["Cd", "4b", 0, 0.25, 0.375], ["O", "16h", 0, 0.0279, 0.7609]], "relaxed_in": "r²SCAN", "starting_structure": "a calculated one from the Alexandria database"}, "ground_state": {"method": "r²SCAN", "program": "our DFT code", "energy_above_hull_meV_per_atom": 76, "magnetic_order": "none"}, "notes_on_the_results": {"notes": ["The remaining notes are on the crystal's structure and ground state.", "The crystal lies 76 meV per atom above another structure of this formula, one from the Materials Project in space group I4_1/a."]}, "run_times": {"this_property": ["Our DFT code, r²SCAN single point with density of states (14 atoms, 6×6×6 k-mesh, 11×11×11 k-mesh for the density of states): 12 s on 16 vCPUs (AMD EPYC)."]}}